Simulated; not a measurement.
{"formula": "Na4NiPd3O8", "space_group": "C2/m", "property": "Bader charges", "method": {"name": "r²SCAN+U (U = 2.4 eV on Ni), with Bader's analysis of the density", "program": "our DFT code", "known_error": "In our tests on over 100 crystals, our DFT code's and VASP's mean charges of an element differed by 0.01 e in the median, and by about 0.3 e at most, in perchlorates, where our DFT code's match a calculation with all the electrons."}, "notes": ["Sites are numbered by element in the order of the structure's list, and are given only where an element's atoms differ by 0.05 e or more.", "A Bader charge is not an oxidation state: in a salt it's usually smaller, and in an alloy it also counts how the atoms share the space.", "Our own script averages the atoms' charges, and gives any maximum of the density on a bond between two like atoms of a non-metal or metalloid to those atoms.", "The remaining notes are on the crystal's structure and ground state.", "In our tests on oxides of divalent Mn or Ni, the gap in r²SCAN with a U was mostly too narrow, by up to 1.8 eV.", "r²SCAN+U can choose the wrong magnetic order, or give one to a crystal that really has none."], "structure": {"cell": {"a": 11.444, "b": 6.04, "c": 6.17, "beta": 122.58}, "sites": [["Na", "2a", 0, 0, 0], ["Na", "2b", 0, 0.5, 0], ["Na", "4f", 0.25, 0.25, 0.5], ["Ni", "2c", 0, 0, 0.5], ["Pd", "2d", 0, 0.5, 0.5], ["Pd", "4e", 0.25, 0.25, 0], ["O", "4i", 0.2239, 0, 0.1871], ["O", "4i", 0.2411, 0, 0.7701], ["O", "8j", 0.0381, 0.255, 0.7524]], "relaxed_in": "r²SCAN+U (U = 2.4 eV on Ni)", "starting_structure": "a calculated one from the Alexandria database"}, "values": {"mean_charges_e": {"Na": 0.87, "Ni": 1.27, "Pd": 1.25, "O": -1.06}, "charges_of_unlike_sites_e": {"Pd1": 0.9, "Pd2": 1.42}, "mean_basin_volumes_Å3": {"Na": 7.8, "Ni": 10.2, "Pd": 12.6, "O": 12.6}}, "ground_state": {"method": "r²SCAN+U", "program": "our DFT code", "energy_above_hull_meV_per_atom": 51, "magnetic_order": "antiferromagnetic"}, "run_times": {"this_property": ["Our DFT code, r²SCAN+U single point with Bader charges (32 atoms, 108 k-points, spin-polarised): 98 s on 16 vCPUs (Intel Xeon)."]}}